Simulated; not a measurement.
{"material": "amorphous Sn₅₃In₂₈Hf₁₉ oxide", "family": "amorphous oxide semiconductors", "design": {"base": "Sn", "second": "Hf", "second_percent": 19, "third": "In", "third_percent": 28, "fourth": null, "fourth_percent": 0}, "nominal_atomic_percent": {"Hf": 6.64, "In": 9.79, "O": 65.03, "Sn": 18.53}, "method": "One cell of this glass, which learned potentials quenched from the melt and DFT then relaxed. One cell's values scatter about the glass's. Springs kept the hot anions from pairing. So fast a quench leaves more disorder than a real glass has, and the composition may really crystallise or unmix. VASP then calculated the cells in r²SCAN+rVV10 at one k-point, without spin. A cell counts as relaxed if no force is over 0.15 eV/Å. A learned potential proposes how the ions follow a strain or a field, and directions in which it slides are pinned. That can leave one cell's modulus a fifth too high. The moduli are Voigt's averages, an upper bound. Neighbours are counted within 1.32 times the cation's usual distance to its three nearest anions, and their means are over the cations. The mean bond length averages each kind of bond's median. The formation energy is from the elements' crystals and molecules, whose runs had their own cutoff and k-meshes, with no correction. The electrons' responses are plain r²SCAN's. ε∞ is from our DFT code, by perturbation theory on a 3×3×3 mesh, with the cells as VASP had relaxed them. The ions' part of κ is VASP's, with Born charges from a finite field at one k-point. The spectrum is VASP's, of independent electrons on a 3×3×3 mesh, with the empty bands raised by HSE06's shift. Tauc's line is fitted where α is 30,000 to 200,000 per cm, and no gap is given where it ends well below the cells' lowest transitions. The index is at 633 nm, from our DFT code's ε∞, with that spectrum's dispersion.", "check_against_measurements": {"summary": "Against measurements on dense films and bulk glasses of oxides and oxynitrides, this method's mean error, and its root-mean-square error in a change, were: density 1% low and 5% (45 cases); Young's modulus 18% low and 21% (29 cases); index 1% high and 3% (34 cases); dielectric constant κ 3% low and 37% (76 cases); Tauc gap 13% low and 23% (31 cases, and 1 with no value). Over amorphous materials of all sorts, they were 1% high and 2% for 50 bond lengths, and 1% high and 13% for 53 coordination numbers. No formation energy or thermal conductivity was compared. Those cases had ε∞ from VASP's finite field at one k-point, so the index and κ with our DFT code's ε∞ haven't been compared with measurements.", "properties": {"density": {"bar": "met", "least_change_taken_as_resolved": "12%"}, "Young's modulus": {"bar": "missed, with an error in a change of 21% (23% among films), against a bar of 11% and 64% for predicting no change", "least_change_taken_as_resolved": "26%"}, "refractive index": {"bar": "missed, with an error in a change of 4.1% among films, against a bar of 3.5% and 19% for predicting no change", "least_change_taken_as_resolved": "7%"}, "dielectric constant κ": {"bar": "missed, with an error in a change of 37% (45% among films), against a bar of 15% and 90% for predicting no change", "least_change_taken_as_resolved": "57%"}, "mean bond length": {"bar": "missed, with an error in a change of 2.7% among films, against a bar of 2% and 22% for predicting no change", "least_change_taken_as_resolved": "4%"}, "mean coordination number": {"bar": "missed, with an error in a change of 13% (15% among films), against a bar of 10% and 69% for predicting no change", "least_change_taken_as_resolved": "17%"}}}, "atoms_in_the_cell": {"Hf": 7, "In": 10, "O": 67, "Sn": 19}, "density_g_per_cm3": 7.302, "youngs_modulus_gpa": 116.916, "mean_coordination": 5.917, "mean_bond_length_angstrom": 2.094, "formation_energy_ev_per_atom": -2.165, "static_dielectric_constant": 17.614, "refractive_index": 2.125, "bulk_modulus_gpa": 116.09, "shear_modulus_gpa": 43.883, "electronic_dielectric_constant": 4.333, "hse06_gap_between_levels_at_gamma_ev": 2.702, "failures": [], "structure_from_the_learned_potential": {"cubic_cell_side_angstrom": 10.92, "positions_angstrom": {"Hf": [[4.506, 1.254, 0.13], [1.006, 0.956, 4.122], [1.335, 9.049, 10.328], [3.112, 3.574, 4.643], [4.05, 8.84, 7.621], [4.456, 6.736, 10.145], [5.764, 3.266, 2.161]], "In": [[0.962, 6.438, 7.634], [9.948, 9.388, 7.766], [9.178, 9.107, 4.745], [1.69, 0.798, 7.884], [7.067, 7.023, 1.657], [9.516, 3.9, 1.328], [9.697, 6.486, 9.962], [3.41, 3.672, 8.802], [1.504, 8.266, 4.764], [8.993, 1.099, 10.14]], "O": [[4.619, 10.623, 3.424], [0.146, 10.485, 0.32], [7.743, 2.183, 5.087], [2.902, 5.685, 8.399], [10.768, 9.903, 3.405], [6.292, 7.575, 9.803], [8.89, 7.621, 8.302], [2.895, 1.637, 4.948], [10.45, 8.068, 0.703], [8.785, 10.056, 9.461], [4.045, 2.296, 1.73], [2.234, 8.639, 1.078], [2.532, 3.018, 10.661], [5.774, 9.841, 8.234], [3.229, 8.012, 3.387], [3.197, 5.796, 0.593], [0.045, 5.012, 8.975], [6.174, 8.155, 3.246], [6.545, 0.57, 10.033], [8.775, 10.492, 6.349], [9.957, 1.514, 4.031], [10.78, 8.533, 6.016], [9.207, 1.821, 8.039], [1.705, 2.838, 7.811], [5.189, 7.122, 7.132], [2.283, 10.17, 4.448], [6.413, 1.195, 2.213], [3.322, 10.655, 7.158], [7.01, 5.109, 5.955], [10.194, 3.393, 6.267], [8.654, 5.944, 0.823], [0.483, 2.851, 1.49], [2.672, 0.238, 10.449], [2.541, 7.633, 6.586], [7.827, 3.294, 2.377], [3.332, 8.29, 9.405], [7.919, 10.388, 3.522], [5.193, 4.965, 9.376], [7.528, 9.203, 0.959], [2.946, 4.687, 2.888], [4.76, 10.276, 0.959], [4.264, 1.765, 8.999], [5.151, 3.247, 4.154], [0.275, 5.405, 0.879], [5.03, 7.458, 1.041], [8.2, 5.186, 8.74], [4.92, 9.211, 5.721], [5.854, 2.985, 0.087], [8.949, 7.939, 2.872], [0.458, 0.763, 6.107], [4.278, 3.904, 6.538], [1.914, 0.589, 2.252], [4.567, 6.13, 4.665], [9.777, 4.925, 3.245], [9.062, 0.737, 1.36], [0.735, 6.58, 3.805], [0.1, 1.788, 9.754], [5.797, 5.313, 2.223], [2.005, 5.02, 5.741], [10.251, 5.947, 6.312], [5.48, 1.23, 6.167], [1.166, 3.124, 4.137], [8.659, 3.178, 10.429], [0.843, 10.035, 8.562], [7.798, 7.693, 5.689], [0.484, 7.572, 9.267], [6.667, 2.782, 7.902]], "Sn": [[6.25, 10.082, 2.382], [5.818, 0.941, 8.107], [6.923, 3.918, 9.587], [9.694, 9.724, 1.68], [1.238, 1.303, 0.429], [10.375, 6.66, 2.258], [5.906, 7.577, 5.149], [6.226, 3.266, 5.881], [10.658, 3.224, 8.305], [3.723, 5.879, 6.538], [6.952, 9.407, 9.88], [8.196, 1.471, 3.119], [3.091, 9.817, 2.342], [4.06, 0.064, 5.273], [8.339, 6.194, 6.982], [4.045, 6.412, 2.496], [9.419, 1.466, 6.056], [0.065, 4.709, 4.842], [1.949, 4.308, 1.143]]}}, "structure_relaxed_by_dft": {"cubic_cell_side_angstrom": 10.919, "positions_angstrom": {"Hf": [[4.493, 1.263, 0.122], [1.017, 0.967, 4.108], [1.357, 9.046, 10.316], [3.119, 3.588, 4.657], [4.049, 8.849, 7.619], [4.426, 6.732, 10.137], [5.761, 3.26, 2.168]], "In": [[0.958, 6.452, 7.613], [9.956, 9.391, 7.771], [9.178, 9.094, 4.747], [1.707, 0.807, 7.861], [7.062, 7.014, 1.656], [9.521, 3.889, 1.327], [9.697, 6.486, 9.959], [3.405, 3.677, 8.791], [1.504, 8.276, 4.757], [8.978, 1.102, 10.141]], "O": [[4.634, 10.606, 3.427], [0.154, 10.47, 0.328], [7.743, 2.171, 5.084], [2.914, 5.711, 8.416], [10.784, 9.884, 3.403], [6.248, 7.584, 9.784], [8.865, 7.636, 8.31], [2.905, 1.645, 4.949], [10.457, 8.055, 0.7], [8.779, 10.06, 9.456], [4.033, 2.3, 1.743], [2.233, 8.62, 1.086], [2.557, 2.994, 10.659], [5.787, 9.84, 8.22], [3.231, 8.016, 3.396], [3.186, 5.79, 0.594], [0.037, 5.02, 8.962], [6.177, 8.156, 3.244], [6.526, 0.565, 10.046], [8.778, 10.485, 6.339], [9.965, 1.509, 4.021], [10.784, 8.517, 6.024], [9.195, 1.811, 8.037], [1.694, 2.851, 7.817], [5.204, 7.134, 7.133], [2.288, 10.185, 4.452], [6.412, 1.191, 2.216], [3.336, 10.654, 7.152], [7.014, 5.106, 5.954], [10.191, 3.387, 6.262], [8.641, 5.93, 0.812], [0.494, 2.834, 1.51], [2.672, 0.226, 10.447], [2.552, 7.653, 6.58], [7.827, 3.288, 2.375], [3.317, 8.309, 9.405], [7.936, 10.371, 3.494], [5.184, 4.962, 9.39], [7.531, 9.188, 0.947], [2.937, 4.692, 2.903], [4.752, 10.281, 0.955], [4.256, 1.761, 8.983], [5.15, 3.254, 4.161], [0.289, 5.383, 0.88], [5.02, 7.456, 1.04], [8.189, 5.188, 8.738], [4.926, 9.218, 5.718], [5.851, 2.978, 0.095], [8.953, 7.918, 2.879], [0.466, 0.76, 6.098], [4.279, 3.917, 6.543], [1.923, 0.584, 2.246], [4.564, 6.133, 4.661], [9.777, 4.919, 3.241], [9.068, 0.731, 1.356], [0.743, 6.575, 3.804], [0.078, 1.816, 9.777], [5.787, 5.31, 2.219], [1.998, 5.031, 5.758], [10.23, 5.938, 6.31], [5.48, 1.237, 6.173], [1.173, 3.131, 4.147], [8.646, 3.18, 10.434], [0.838, 10.063, 8.574], [7.791, 7.695, 5.685], [0.478, 7.583, 9.252], [6.662, 2.788, 7.912]], "Sn": [[6.252, 10.076, 2.371], [5.827, 0.942, 8.11], [6.917, 3.925, 9.595], [9.692, 9.711, 1.681], [1.229, 1.292, 0.424], [10.385, 6.649, 2.256], [5.901, 7.585, 5.143], [6.235, 3.264, 5.883], [10.643, 3.226, 8.303], [3.73, 5.895, 6.543], [6.955, 9.4, 9.87], [8.203, 1.463, 3.114], [3.097, 9.815, 2.338], [4.073, 0.071, 5.265], [8.326, 6.203, 6.988], [4.037, 6.415, 2.497], [9.423, 1.46, 6.051], [0.058, 4.706, 4.846], [1.967, 4.278, 1.152]]}}, "run_times": ["r²SCAN response to a field in our DFT code, 4 runs (100 to 103 atoms): 33 to 51 s each on one H100."]}